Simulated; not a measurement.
{"formula": "Rb2ReBr5Cl", "space_group": "I4mm", "property": "band gap", "method": {"name": "HSE06, without phonons or spin–orbit coupling", "program": "dft", "known_error": "In our one test on a magnet of a 4d or 5d metal HSE06's gap was about 2 eV wider than the measured one, and in 44 magnetic insulators of 3d metals it missed by 0.7 eV on average."}, "notes": ["Whether the gap is direct is judged in the zone of the magnetic cell, which is twice as large as the crystal's primitive cell and folds its bands.", "Excitations within a partly filled d shell can absorb light far below this gap.", "Spin–orbit coupling, which is left out, may change this gap.", "The remaining notes are on the crystal's structure and ground state.", "The magnetic orders were compared without spin–orbit coupling, which is strong on Re, and can change which is lowest.", "r²SCAN+rVV10 can choose the wrong magnetic order, or give one to a crystal that really has none."], "values": {"band_gap_eV": 2.66, "gap_type": "indirect", "least_direct_gap_eV": 2.87, "band_gap_with_spin_orbit_eV": null}, "structure": {"cell": {"a": 7.329, "c": 10.286}, "sites": [["Rb", "4b", 0, 0.5, 0], ["Re", "2a", 0, 0, 0.2488], ["Br", "2a", 0, 0, 0.493], ["Br", "8c", 0.243, 0.243, 0.2499], ["Cl", "2a", 0, 0, 0.0188]], "relaxed_in": "r²SCAN+rVV10", "starting_structure": "a calculated one from the Alexandria database"}, "ground_state": {"method": "r²SCAN+rVV10", "program": "dft", "energy_above_hull_meV_per_atom": 3, "band_gap_eV": 1.66, "band_gap_with_spin_orbit_eV": 1.48, "magnetic_order": "antiferromagnetic"}, "notes_on_the_results": {"notes": ["HSE06 with spin–orbit coupling isn't set up here for magnets. The change that the coupling makes in r²SCAN+rVV10 would leave a gap of 2.48 eV, but what it does to this partly filled shell there needn't hold in HSE06."]}, "run_times": {"this_property": ["HSE06 single point with band energies (18 atoms, 16 k-points, bands at 4 k-points, spin-polarised): 53 s on 16 vCPUs (AMD EPYC)."]}}